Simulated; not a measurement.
{"formula": "Hf3Pd", "space_group": "P4/mmm", "property": "plasma frequency and Fermi velocity", "method": {"name": "r²SCAN", "program": "The DFT code and BoltzTraP2 26.3.1", "known_error": "In our tests on 28 metals, its plasma frequencies missed the measured ones by 13% in the median and were mostly too high, most of all in the magnets Fe and FeSn, at 1.7 and 2.6 times the measured."}, "notes": ["BoltzTraP2 interpolated the bands from 234 irreducible k-points. The sums over the Fermi surface are at 300 K, without spin–orbit coupling. The plasma frequency is Drude's, unscreened. All electrons are taken to have one mean free path λ, which isn't calculated. Correlations that make electrons heavier are left out."], "structure": {"cell": {"a": 3.232, "c": 7.633}, "sites": [["Hf", "1a", 0, 0, 0], ["Hf", "2h", 0.5, 0.5, 0.2725], ["Pd", "1b", 0, 0, 0.5]], "relaxed_in": "r²SCAN", "starting_structure": "a calculated one from the Alexandria database"}, "values": {"plasma_frequency_eV": 3.89, "rms_fermi_velocity_1e5_m_per_s": 3.69, "resistivity_times_mean_free_path_1e-16_ohm_m2": 12.7, "lowest_plasma_frequency_eV": 3.78, "highest_plasma_frequency_eV": 3.95, "resistivity_times_mean_free_path_along_best_axis_1e-16_ohm_m2": 12.4, "resistivity_times_mean_free_path_along_worst_axis_1e-16_ohm_m2": 12.8}, "ground_state": {"method": "r²SCAN", "program": "dft", "energy_above_hull_meV_per_atom": 42, "magnetic_order": "none"}, "notes_on_the_results": {"notes": ["The plasma frequency is 3.95 eV in the ab plane and 3.78 along c, with a root mean square of 3.89. On their own k-mesh, these sums have 0.85 states per eV and atom at the Fermi level.", "The resistivity times λ is 12.8 × 10⁻¹⁶ Ω m² in the ab plane and 12.4 along c, with a harmonic mean of 12.7."]}, "run_times": {"this_property": ["r²SCAN single point with band energies, 3 runs (4 atoms, 576 k-points): from 11 s (bands at 98 k-points) to 26 s (bands at 320 k-points) on 4 vCPUs (AMD EPYC), summing to 58 s.", "BoltzTraP2, band interpolation and Boltzmann transport, 2 runs (4 atoms, 5 bands): 4 s (98 irreducible k-points) and 4 s (234 irreducible k-points) on 4 vCPUs (AMD EPYC).", "Together these used 4.4 vCPU-minutes."]}}